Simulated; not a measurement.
{"material": "amorphous SiO₂/largely crystalline HfO₂ with an oxide layer of Tb", "family": "dipole layers between amorphous silica and largely crystalline hafnia", "design": {"dopant": "Tb", "codopant": null, "share": 50}, "added_cations_1e14_per_cm2": {"Tb": 7.26}, "method": "Learned potentials made this structure. NEP89 quenched the two films, and PET-MAD relaxed them, and then, with every mass set to 25 u, melted the middle of the stack at 5000 K, held it at 3200 K for 4.5 ps, cooled it to 1400 K in 9 ps and then to 100 K, and relaxed it. r²SCAN in our DFT code at 500 eV (PAW, Γ point, dipole correction) then relaxed it for up to 12 steps, towards 0.12 eV/Å. Atoms tagged 0 stayed where the potentials put them, and those tagged 2 moved as one body. The undoped stacks' and crystalline oxides' values were calculated beforehand in our DFT code, with the same PAW files. A threshold shift is the vacuum step of a blank, which is the same stack with a layer of HfO₂, less this stack's. The learned potential is poor for open 4f shells, so it melted Y in place of Tb, and only the DFT relaxation tells the two apart. There Tb is trivalent, with its 4f electrons held in the core, so their levels are left out of the gap.", "check_against_measurements": "This method missed its check: for six elements, differences between mean shifts were 0.32 V off, where 0.25 was allowed and predicting no change gives 0.44. That supports a large change's direction, and not its size. The other quantities are unchecked. No measured shift was compared for Tb.", "limits": "There is no silicon channel, gate metal or fixed charge, and the layer was put at the interface by hand. The potentials have no explicit long-range electrostatics. PET-MAD's energies favour large dipoles more than r²SCAN's do, so it probably exaggerates differences between layers. The slab's free faces can set its gap. The melt's height is fixed by an assumed volume for each oxide, which the added thickness mostly repeats.", "note": "This is one small glass. Its step scatters from glass to glass by 0.6 to 1.2 V, depending on the layer, so only the mean of many is a prediction. A state's shares are as our DFT code divides it among the atoms, and another division would give other shares.", "caution": "Some of these results are doubtful; see the notes after them.", "zero_of_the_shifts": "The blank only adds HfO₂ to HfO₂, which should shift nothing, yet its vacuum step lies 0.26 ± 0.05 V from that of the stack with no layer, for an unknown cause. So the zero of these shifts is unsure by about that much, and those from the blank were mostly more negative than the measured ones.", "threshold_shift_of_all_cells_V": {"mean": -0.387, "standard_error": 0.08, "cells": 128, "mean_from_the_stack_with_no_layer": -0.123}, "r2SCAN": {"vacuum_step_hafnia_less_silica_eV": -0.682, "slab_gap_eV": 4.093, "highest_filled_state_shares": {"O": 0.94, "Si": 0.02, "Hf": 0.02, "Tb": 0.02}, "lowest_empty_state_shares": {"O": 0.39, "Si": 0.0, "Hf": 0.61, "Tb": 0.0}, "threshold_shift_V": -0.294, "largest_force_left_eV_per_angstrom": 0.072, "dopants": {"Tb": {"effective_coordination_number": 5.59, "oxygen_bond_angstrom": 2.281, "share_of_its_oxygens_on_Si": 0.68, "share_of_its_oxygens_on_Hf": 0.45}}, "Si_O_Si_bridges": 39, "oxygens_on_one_Si": 19, "O_O_bonds": 0}, "structure_from_the_learned_potentials": {"cell_angstrom": [10.5, 10.5, 29.0], "elements": "O O O O O O Si O Si Si Si O O O O O Si Si Si O O O O O O Si Si Si O O O Si O O O O Si O O O O Si O O O O Si Si O O Si Si O O Si O O O O O Si Si Si Si O O O Si O O O Si O O Hf O O Hf O Hf O O O Hf O Hf O O O O Hf O Hf Hf Hf Hf O O O O O O Hf O O O Hf O Hf O O O O Hf O O Hf Hf O O O Hf O O Hf O Hf O O O Hf Hf O O O Hf Hf O O O O Hf O O O Tb O Tb O O Tb Tb O O O Tb O O O Tb O Tb O Tb", "tags": "10111001101101000101001001100010000101111001000010001111001111100101010121112212222122111221211121121122211112112222121221122112211122122111222111111111111111111111", "positions_angstrom": [[8.09, 2.8, 9.607], [5.072, 6.774, 6.312], [5.211, 6.427, 9.86], [6.312, 4.367, 8.575], [1.991, 6.788, 12.258], [7.881, 7.636, 5.975], [1.552, 8.604, 6.318], [4.642, 9.798, 15.211], [4.846, 4.963, 9.221], [4.148, 9.952, 6.15], [10.404, 10.165, 11.298], [2.912, 7.922, 14.391], [2.979, 3.093, 6.219], [9.086, 9.156, 11.214], [3.766, 5.393, 8.042], [9.77, 1.144, 8.407], [4.413, 2.364, 6.451], [7.534, 9.691, 11.012], [8.202, 1.289, 8.811], [4.219, 4.049, 10.33], [1.189, 4.68, 7.801], [5.832, 3.13, 6.143], [2.195, 0.034, 14.944], [2.469, 7.542, 7.182], [9.342, 5.638, 5.254], [1.008, 5.881, 11.334], [3.507, 0.838, 11.794], [9.357, 4.074, 5.701], [6.7, 7.83, 8.167], [0.802, 9.751, 7.181], [1.018, 6.494, 9.81], [0.252, 5.694, 8.662], [4.373, 0.968, 5.603], [9.897, 6.681, 7.662], [2.63, 5.498, 5.719], [6.777, 8.291, 10.734], [3.447, 0.871, 8.604], [0.545, 9.577, 12.669], [0.643, 9.982, 9.859], [5.365, 4.263, 16.357], [7.769, 5.954, 9.743], [7.42, 2.819, 6.423], [1.883, 1.278, 8.421], [4.978, 1.166, 17.129], [0.444, 3.66, 5.613], [4.423, 2.023, 8.039], [1.805, 4.212, 6.344], [0.62, 0.262, 8.42], [7.056, 0.008, 12.258], [3.784, 10.035, 7.743], [9.432, 7.019, 6.122], [6.34, 7.835, 6.589], [3.752, 10.018, 12.812], [9.653, 4.603, 9.293], [6.622, 7.13, 9.634], [9.983, 5.869, 11.892], [8.34, 2.939, 5.015], [7.462, 1.465, 7.356], [1.468, 4.328, 11.326], [3.606, 0.496, 10.188], [5.409, 10.129, 16.695], [7.928, 4.436, 9.043], [3.264, 9.511, 14.32], [3.541, 6.37, 6.767], [8.438, 3.956, 7.099], [7.572, 0.094, 9.633], [2.795, 9.296, 5.445], [5.262, 3.736, 14.776], [5.598, 9.187, 6.025], [0.52, 6.575, 14.451], [0.24, 7.899, 5.578], [2.057, 6.63, 13.904], [7.83, 3.037, 21.967], [4.122, 9.549, 17.921], [2.346, 6.577, 19.784], [4.066, 2.585, 14.705], [7.829, 10.038, 21.968], [3.991, 1.283, 22.464], [10.197, 3.313, 13.538], [1.326, 6.532, 23.56], [7.873, 1.285, 23.924], [10.358, 6.534, 22.166], [10.357, 3.034, 22.168], [7.736, 2.754, 19.853], [2.62, 4.783, 23.936], [1.326, 3.032, 23.56], [10.126, 8.421, 16.482], [9.536, 0.554, 15.533], [9.087, 1.239, 20.391], [7.873, 4.785, 23.923], [6.58, 3.032, 23.554], [3.869, 8.256, 20.277], [9.243, 4.784, 22.452], [2.352, 3.17, 19.854], [5.154, 7.939, 18.674], [7.92, 10.077, 19.848], [0.18, 1.283, 23.98], [8.648, 2.844, 18.066], [9.067, 9.978, 18.192], [5.433, 1.282, 23.985], [6.176, 6.156, 18.805], [6.826, 0.312, 15.887], [1.326, 10.032, 23.56], [0.179, 4.784, 23.982], [2.579, 6.536, 21.978], [3.763, 4.78, 20.243], [10.23, 4.762, 18.587], [8.755, 4.72, 20.216], [4.728, 4.703, 18.266], [10.356, 10.032, 22.169], [1.751, 0.505, 18.096], [3.37, 1.341, 20.295], [5.104, 10.033, 22.172], [6.58, 6.532, 23.553], [2.62, 1.286, 23.937], [5.433, 8.282, 23.985], [8.459, 9.436, 16.01], [9.243, 1.283, 22.452], [0.64, 2.923, 18.844], [2.578, 3.037, 21.977], [7.83, 6.537, 21.967], [7.77, 6.646, 19.893], [10.114, 4.636, 16.61], [2.621, 8.285, 23.934], [3.992, 8.282, 22.463], [0.968, 6.402, 18.274], [10.293, 8.078, 18.361], [5.433, 4.783, 23.985], [7.872, 8.284, 23.922], [2.188, 1.652, 12.272], [0.573, 4.354, 14.978], [2.813, 10.068, 19.482], [0.179, 8.282, 23.982], [5.104, 3.033, 22.172], [3.698, 6.528, 18.234], [6.58, 10.032, 23.554], [9.244, 8.283, 22.452], [1.197, 4.914, 20.183], [6.147, 3.5, 18.916], [9.155, 8.235, 20.292], [5.104, 6.532, 22.171], [3.991, 4.782, 22.464], [2.578, 10.039, 21.978], [3.224, 3.363, 18.04], [1.428, 8.533, 19.561], [3.551, 3.743, 12.348], [9.978, 1.196, 11.599], [10.006, 3.376, 11.391], [6.638, 8.431, 19.952], [8.19, 8.476, 14.361], [2.99, 1.702, 16.444], [9.698, 7.774, 13.132], [5.085, 4.718, 13.557], [6.622, 2.79, 14.716], [6.768, 1.029, 19.279], [6.778, 2.397, 16.903], [6.369, 8.85, 17.205], [8.949, 6.534, 18.339], [2.433, 5.076, 14.264], [10.299, 1.363, 17.524], [1.093, 2.511, 15.694], [0.511, 1.12, 13.908], [4.75, 1.816, 12.14], [5.895, 0.882, 13.781]]}, "structure_after_r2SCAN": {"cell_angstrom": [10.5, 10.5, 29.0], "elements": "O O O O O O Si O Si Si Si O O O O O Si Si Si O O O O O O Si Si Si O O O Si O O O O Si O O O O Si O O O O Si Si O O Si Si O O Si O O O O O Si Si Si Si O O O Si O O O Si O O Hf O O Hf O Hf O O O Hf O Hf O O O O Hf O Hf Hf Hf Hf O O O O O O Hf O O O Hf O Hf O O O O Hf O O Hf Hf O O O Hf O O Hf O Hf O O O Hf Hf O O O Hf Hf O O O O Hf O O O Tb O Tb O O Tb Tb O O O Tb O O O Tb O Tb O Tb", "tags": "10111001101101000101001001100010000101111001000010001111001111100101010121112212222122111221211121121122211112112222121221122112211122122111222111111111111111111111", "positions_angstrom": [[8.086, 2.792, 9.59], [5.072, 6.774, 6.312], [5.237, 6.408, 9.85], [6.346, 4.385, 8.517], [2.196, 6.782, 12.157], [7.881, 7.636, 5.975], [1.552, 8.604, 6.318], [4.897, 9.858, 15.122], [4.886, 4.959, 9.174], [4.148, 9.952, 6.15], [10.501, 10.136, 11.269], [3.208, 7.922, 14.284], [2.979, 3.093, 6.219], [9.202, 9.111, 11.187], [3.766, 5.393, 8.042], [9.77, 1.144, 8.407], [4.413, 2.364, 6.451], [7.654, 9.632, 10.971], [8.202, 1.289, 8.811], [4.281, 3.987, 10.232], [1.189, 4.68, 7.801], [5.832, 3.13, 6.143], [2.427, 0.016, 14.866], [2.469, 7.542, 7.182], [9.342, 5.638, 5.254], [1.15, 5.885, 11.287], [3.676, 0.849, 11.735], [9.357, 4.074, 5.701], [6.7, 7.83, 8.167], [0.802, 9.751, 7.181], [1.062, 6.502, 9.771], [0.252, 5.694, 8.662], [4.373, 0.968, 5.603], [9.897, 6.681, 7.662], [2.63, 5.498, 5.719], [6.845, 8.264, 10.722], [3.447, 0.871, 8.604], [0.705, 9.563, 12.61], [0.7, 9.941, 9.819], [5.794, 4.341, 16.114], [7.793, 5.936, 9.726], [7.42, 2.819, 6.423], [1.883, 1.278, 8.421], [5.371, 1.274, 16.979], [0.444, 3.66, 5.613], [4.423, 2.023, 8.039], [1.805, 4.212, 6.344], [0.62, 0.262, 8.42], [7.224, -0.01, 12.197], [3.784, 10.035, 7.743], [9.432, 7.019, 6.122], [6.34, 7.835, 6.589], [3.969, 10.041, 12.743], [9.67, 4.593, 9.284], [6.651, 7.112, 9.628], [10.15, 5.88, 11.905], [8.34, 2.939, 5.015], [7.462, 1.465, 7.356], [1.585, 4.326, 11.251], [3.646, 0.45, 10.155], [5.75, 10.222, 16.563], [7.947, 4.425, 9.028], [3.518, 9.521, 14.249], [3.541, 6.37, 6.767], [8.438, 3.956, 7.099], [7.637, 0.039, 9.594], [2.795, 9.296, 5.445], [5.637, 3.806, 14.547], [5.598, 9.187, 6.025], [0.843, 6.545, 14.394], [0.24, 7.899, 5.578], [2.353, 6.626, 13.798], [8.256, 3.066, 21.724], [4.534, 9.629, 17.77], [2.752, 6.613, 19.535], [4.429, 2.654, 14.539], [8.255, 10.068, 21.725], [4.417, 1.313, 22.222], [10.414, 3.31, 13.488], [1.752, 6.562, 23.317], [8.3, 1.315, 23.682], [10.784, 6.564, 21.923], [10.783, 3.064, 21.925], [8.115, 2.771, 19.63], [3.047, 4.812, 23.693], [1.752, 3.062, 23.317], [10.461, 8.48, 16.181], [9.747, 0.662, 15.446], [9.51, 1.258, 20.133], [8.299, 4.814, 23.68], [7.007, 3.061, 23.311], [4.274, 8.278, 20.054], [9.669, 4.813, 22.209], [2.792, 3.217, 19.619], [5.565, 7.974, 18.473], [8.325, 10.088, 19.632], [0.606, 1.312, 23.737], [9.065, 2.913, 17.889], [9.462, 9.947, 17.98], [5.86, 1.311, 23.743], [6.603, 6.207, 18.559], [7.118, 0.377, 15.689], [1.753, 10.061, 23.317], [0.605, 4.814, 23.739], [3.006, 6.566, 21.736], [4.197, 4.818, 19.999], [10.631, 4.782, 18.398], [9.166, 4.759, 19.99], [5.154, 4.756, 18.024], [10.782, 10.062, 21.926], [2.138, 0.524, 17.953], [3.812, 1.387, 20.065], [5.53, 10.062, 21.93], [7.006, 6.561, 23.31], [3.047, 1.316, 23.694], [5.859, 8.311, 23.742], [8.715, 9.49, 15.893], [9.67, 1.313, 22.21], [1.082, 2.973, 18.617], [3.004, 3.067, 21.734], [8.257, 6.566, 21.724], [8.199, 6.682, 19.655], [10.411, 4.66, 16.432], [3.047, 8.315, 23.691], [4.419, 8.312, 22.22], [1.386, 6.41, 18.005], [10.714, 8.089, 18.062], [5.859, 4.812, 23.742], [8.299, 8.314, 23.679], [2.392, 1.681, 12.261], [0.884, 4.348, 14.848], [3.206, 10.097, 19.327], [0.605, 8.311, 23.739], [5.53, 3.062, 21.93], [4.116, 6.581, 17.992], [7.006, 10.061, 23.312], [9.67, 8.312, 22.209], [1.622, 4.954, 19.96], [6.558, 3.537, 18.666], [9.578, 8.262, 20.047], [5.531, 6.561, 21.928], [4.417, 4.812, 22.221], [3.004, 10.068, 21.735], [3.632, 3.438, 17.795], [1.834, 8.539, 19.31], [3.725, 3.745, 12.277], [10.116, 1.179, 11.562], [10.098, 3.39, 11.376], [7.042, 8.454, 19.75], [8.349, 8.522, 14.279], [3.346, 1.719, 16.295], [9.925, 7.757, 13.181], [5.404, 4.76, 13.314], [6.985, 2.854, 14.432], [7.2, 1.044, 19.015], [7.224, 2.469, 16.64], [6.752, 8.94, 17.026], [9.359, 6.584, 18.09], [2.766, 5.076, 14.122], [10.657, 1.372, 17.406], [1.429, 2.529, 15.562], [0.723, 1.123, 13.826], [4.936, 1.822, 11.972], [6.082, 0.935, 13.663]]}, "notes_on_the_results": {"known_limit": "Where our DFT code holds a lanthanide's 4f shell in the core, it uses pslibrary's PAW files with an added f projector. That projector was set by agreement with VASP, so a repeat in VASP isn't wholly independent. "}, "run_times": ["melt and quench of 2 cells with the learned potential PET-MAD, 64 runs (164 atoms): 2,140 to 5,360 s each on 4 vCPUs (AMD EPYC, Intel Xeon).", "r²SCAN relaxation in our DFT code, 128 runs (164 atoms): 125 to 1,209 s each on 16 vCPUs (AMD EPYC, Intel Xeon).", "HSE06 single point in our DFT code, 4 runs (164 atoms): 485 to 1,834 s each on 16 vCPUs (AMD EPYC, Intel Xeon)."]}